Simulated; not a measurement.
{"formula": "CaSeO4", "space_group": "I4_1/a", "property": "elastic stiffness", "method": {"name": "r²SCAN, from the stresses under strains of about 1% with the atoms relaxed, at 0 K", "program": "dft", "known_error": "In our tests of r²SCAN on semiconductors and insulators without moments, the bulk modulus was typically 6% from the measured one (167 crystals), and the shear modulus 4%, mostly too high (57)."}, "notes": ["The constants are the independent ones, in Voigt's notation, with x along a and y in the plane of a and b.", "The first three moduli are a polycrystal's, as Hill's means of Reuss's and Voigt's bounds, and they give the sound speeds and the Debye temperature. The hydrostatic bulk modulus is a single crystal's, in the limit of zero pressure. The minimum conductivity is Cahill's estimate of what vibrations alone would carry in the same solid fully disordered, at high temperature, and isn't the crystal's.", "An elastically stable crystal can still have unstable vibrations.", "The remaining notes are on the crystal's structure and ground state.", "The gap in r²SCAN is typically 20 to 30% too narrow, by our tests."], "values": {"bulk_modulus_GPa": 88.2, "shear_modulus_GPa": 43.2, "young_modulus_GPa": 111, "poisson_ratio": 0.29, "elastically_stable": true, "elastic_constants_GPa": {"C11": 160, "C12": 69.5, "C13": 54.9, "C33": 124, "C44": 41.1, "C66": 52.2, "C16": -17.4}, "density_g_per_cm3": 4.09, "hydrostatic_bulk_modulus_GPa": 87.1, "bulk_modulus_bounds_GPa": [87.1, 89.3], "shear_modulus_bounds_GPa": [41.8, 44.6], "universal_anisotropy_index": 0.36, "bulk_over_shear_modulus": 2.04, "young_moduli_along_x_y_z_GPa": [110, 110, 98.2], "linear_compressibilities_along_x_y_z_per_TPa": [3.08, 3.08, 5.32], "longitudinal_sound_speed_km_per_s": 5.97, "transverse_sound_speed_km_per_s": 3.25, "mean_sound_speed_km_per_s": 3.62, "debye_temperature_K": 466, "minimum_lattice_thermal_conductivity_W_per_m_K": 1.3}, "measured": ["Measured: density 3.93 g/cm³ (tetragonal)."], "structure": {"origin_choice": 2, "cell": {"a": 5.055, "c": 11.631}, "sites": [["Ca", "4a", 0, 0.25, 0.125], ["Se", "4b", 0, 0.25, 0.625], ["O", "16f", 0.1319, 0.009, 0.7014]], "relaxed_in": "r²SCAN", "starting_structure": "a calculated one from the Materials Project"}, "ground_state": {"method": "r²SCAN", "program": "dft", "energy_above_hull_meV_per_atom": 0, "magnetic_order": "none"}, "run_times": {"this_property": ["r²SCAN relaxation in a fixed cell for the elastic constants, 4 runs (12 atoms, 128 k-points, 5 steps): 12 to 20 s each on 16 vCPUs (Intel Xeon), summing to 60 s.", "r²SCAN relaxation in a fixed cell for the elastic constants (12 atoms, 128 k-points, 1 step): 11 s on 4 vCPUs (Intel Xeon).", "Together these used 17 vCPU-minutes."]}}